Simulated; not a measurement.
{"material": "amorphous SiO₂/largely crystalline HfO₂ with an oxide layer of 75% Al and 25% Ce", "family": "dipole layers between amorphous silica and largely crystalline hafnia", "design": {"dopant": "Al", "codopant": "Ce", "share": 25}, "added_cations_1e14_per_cm2": {"Al": 5.44, "Ce": 1.81}, "method": "Learned potentials made this structure. NEP89 quenched the two films, and PET-MAD relaxed them, and then, with every mass set to 25 u, melted the middle of the stack at 5000 K, held it at 3200 K for 4.5 ps, cooled it to 1400 K in 9 ps and then to 100 K, and relaxed it. r²SCAN at 500 eV (PAW, Γ point, dipole correction) then relaxed it for up to 12 steps, towards 0.12 eV/Å. Atoms tagged 0 stayed where the potentials put them, and those tagged 2 moved as one body. The undoped stacks' and crystalline oxides' values were calculated beforehand in the DFT code, with the same PAW files. A threshold shift is the vacuum step of a blank, which is the same stack with a layer of HfO₂, less this stack's.", "check_against_measurements": "This method missed its check: for six elements, differences between mean shifts were 0.32 V off, where 0.25 was allowed and predicting no change gives 0.44. That supports a large change's direction, and not its size. The other quantities are unchecked. Measured with Al alone, in other stacks: +40 mV for each 10¹⁴/cm² (Suarez-Segovia et al., IEEE Electron Device Letters), and +0.12 V for 0.56 nm of its oxide (Zheng et al., IEEE Transactions on Electron Devices, 2022). No measured shift was compared for Ce.", "limits": "There is no silicon channel, gate metal or fixed charge, and the layer was put at the interface by hand. The potentials have no explicit long-range electrostatics. PET-MAD's energies favour large dipoles more than r²SCAN's do, so it probably exaggerates differences between layers. The slab's free faces can set its gap. The melt's height is fixed by an assumed volume for each oxide, which the added thickness mostly repeats.", "note": "This is one small glass. Its step scatters from glass to glass by 0.6 to 1.2 V, depending on the layer, so only the mean of many is a prediction. A state's shares are as the DFT code divides it among the atoms, and another division would give other shares.", "zero_of_the_shifts": "The blank only adds HfO₂ to HfO₂, which should shift nothing, yet its vacuum step lies 0.26 ± 0.05 V from that of the stack with no layer, for an unknown cause. So the zero of these shifts is unsure by about that much, and those from the blank were mostly more negative than the measured ones. This layer's mean shift is negative from the blank and positive from the stack with no layer, so the calculation doesn't show which way it moves a threshold.", "threshold_shift_of_all_cells_V": {"mean": -0.021, "standard_error": 0.073, "cells": 122, "mean_from_the_stack_with_no_layer": 0.248}, "r2SCAN": {"vacuum_step_hafnia_less_silica_eV": -1.223, "slab_gap_eV": 0.791, "highest_filled_state_shares": {"O": 0.95, "Si": 0.0, "Hf": 0.04, "Ce": 0.0, "Al": 0.0}, "lowest_empty_state_shares": {"O": 0.03, "Si": 0.0, "Hf": 0.0, "Ce": 0.97, "Al": 0.0}, "threshold_shift_V": -1.163, "largest_force_left_eV_per_angstrom": 0.092, "dopants": {"Al": {"effective_coordination_number": 4.28, "oxygen_bond_angstrom": 1.81, "share_of_its_oxygens_on_Si": 0.28, "share_of_its_oxygens_on_Hf": 0.72}, "Ce": {"effective_coordination_number": 3.79, "oxygen_bond_angstrom": 2.183, "share_of_its_oxygens_on_Si": 0.5, "share_of_its_oxygens_on_Hf": 0.75}}, "Si_O_Si_bridges": 42, "oxygens_on_one_Si": 12, "O_O_bonds": 0}, "structure_from_the_learned_potentials": {"cell_angstrom": [10.5, 10.5, 29.0], "elements": "O Si Si Si O O O Si O O O Si Si O Si O Si Si Si O Si O O Si O O O Si Si O O O O O Si O O Si O O Si O O O O Si O O Si O O O O Si O Si O O O Si Si O O Si O O O O O O O O Hf O O Hf O O O O Hf O O Hf Hf O Hf O O O Hf O Hf O O O O O Hf O Hf O O O Hf O O Hf O O Hf Hf O O Hf O O O O Hf Hf O O O O Hf O Hf O O Hf O O O Hf O O O Hf O Hf O O Hf O O Ce O Ce Al O O O O O Al Al O O Al Al O O O Al", "tags": "111000111110010001101110010110011100010110000011001010110000011100100001212122111212211222111112212121112212111121222211221111222212112222221121111111111111111111111", "positions_angstrom": [[8.516, 7.07, 12.774], [8.56, 5.529, 13.2], [6.781, 6.897, 9.257], [1.159, 3.825, 6.09], [6.919, 7.622, 6.106], [6.469, 1.469, 6.327], [9.826, 4.268, 10.025], [1.092, 1.355, 12.136], [1.393, 0.302, 13.336], [6.106, 1.106, 13.562], [4.532, 3.048, 12.451], [8.874, 3.632, 6.415], [10.361, 4.846, 8.591], [9.598, 0.808, 16.726], [3.841, 4.795, 5.894], [1.033, 4.197, 7.677], [7.846, 0.888, 7.004], [7.706, 1.058, 10.105], [4.623, 10.3, 10.11], [4.77, 3.497, 5.495], [8.199, 4.22, 10.437], [9.331, 0.679, 10.273], [7.987, 9.934, 12.376], [8.081, 8.376, 6.989], [1.217, 0.791, 8.327], [8.033, 4.57, 12.002], [1.856, 8.238, 7.507], [4.512, 8.508, 12.616], [0.217, 0.11, 9.52], [8.982, 2.022, 6.709], [10.392, 9.069, 8.959], [6.327, 5.241, 16.799], [4.37, 9.0, 11.071], [6.595, 7.528, 10.73], [2.26, 1.358, 7.224], [3.602, 4.779, 7.493], [3.718, 9.927, 8.717], [10.462, 3.419, 13.977], [2.317, 4.683, 5.301], [7.61, 2.684, 10.327], [3.67, 2.614, 11.201], [7.567, 8.204, 8.549], [1.594, 2.268, 6.075], [10.159, 4.002, 5.464], [4.715, 6.122, 5.572], [6.066, 3.047, 6.378], [6.063, 8.77, 13.182], [6.237, 0.241, 10.359], [0.318, 7.854, 7.983], [0.245, 6.421, 8.756], [1.104, 0.32, 10.866], [8.157, 9.908, 6.448], [1.491, 3.701, 14.515], [4.162, 3.597, 8.435], [10.403, 2.288, 12.792], [6.967, 10.267, 13.609], [7.372, 3.883, 5.854], [3.384, 2.216, 8.036], [7.768, 0.681, 8.59], [3.17, 9.232, 7.341], [5.41, 7.195, 6.582], [3.928, 3.746, 10.022], [7.425, 5.406, 9.585], [1.997, 9.38, 13.816], [5.585, 6.609, 8.097], [2.811, 0.039, 6.448], [3.594, 9.517, 13.472], [9.612, 7.793, 6.862], [8.996, 4.578, 7.738], [4.389, 8.449, 6.65], [5.712, 3.369, 7.95], [1.826, 1.817, 16.78], [4.278, 0.031, 23.27], [4.447, 1.694, 19.789], [5.75, 0.032, 21.885], [3.25, 10.489, 19.604], [2.985, 8.789, 23.642], [8.27, 7.03, 21.691], [7.134, 10.447, 17.976], [4.404, 8.793, 19.562], [3.017, 3.51, 16.032], [8.274, 3.531, 21.692], [1.948, 9.369, 15.425], [4.278, 3.532, 23.273], [6.862, 5.284, 22.176], [4.875, 6.77, 18.213], [0.534, 5.557, 18.488], [5.745, 7.033, 21.883], [0.179, 1.781, 23.693], [0.178, 8.783, 23.695], [2.973, 0.286, 16.305], [3.018, 5.679, 15.407], [8.477, 3.734, 19.591], [9.893, 10.058, 19.176], [7.373, 7.473, 17.895], [3.025, 0.033, 21.684], [5.426, 8.78, 23.698], [4.369, 4.958, 19.665], [9.53, 3.531, 23.273], [4.827, 3.912, 14.956], [1.612, 5.286, 22.171], [1.875, 1.692, 19.875], [5.264, 8.194, 16.038], [1.85, 5.249, 20.051], [1.615, 1.784, 22.17], [0.494, 7.035, 21.88], [1.86, 8.792, 20.149], [6.865, 1.782, 22.178], [7.29, 1.569, 19.958], [6.75, 3.595, 18.498], [5.881, 1.754, 18.321], [8.344, 7.102, 19.546], [5.75, 3.533, 21.886], [7.04, 5.531, 19.95], [1.614, 8.784, 22.168], [0.499, 0.034, 21.879], [0.177, 5.283, 23.696], [5.423, 5.283, 23.699], [9.643, 5.358, 19.969], [3.093, 3.426, 19.397], [9.528, 7.032, 23.272], [8.276, 0.026, 21.692], [1.927, 4.204, 17.747], [9.204, 4.607, 17.592], [3.728, 1.666, 15.064], [0.33, 1.166, 18.139], [3.023, 3.534, 21.689], [9.533, 0.03, 23.272], [8.236, 5.284, 23.646], [8.239, 1.784, 23.647], [3.354, 6.92, 19.557], [2.983, 5.288, 23.642], [4.469, 0.1, 17.681], [7.328, 8.861, 20.078], [6.864, 8.782, 22.176], [3.018, 7.042, 21.686], [0.498, 3.534, 21.88], [2.986, 1.785, 23.641], [4.275, 7.034, 23.271], [5.427, 1.782, 23.698], [5.792, 8.625, 17.933], [1.818, 10.078, 18.047], [8.236, 8.782, 23.649], [7.888, 3.962, 16.243], [1.908, 7.146, 18.204], [4.242, 3.04, 17.655], [5.348, 6.268, 15.258], [7.664, 5.276, 14.553], [2.099, 5.945, 13.6], [4.975, 2.385, 13.99], [2.116, 2.562, 11.705], [7.561, 10.029, 15.069], [1.442, 7.955, 13.272], [7.037, 2.088, 16.453], [3.906, 1.126, 10.641], [7.498, 8.251, 12.032], [0.773, 8.715, 18.748], [4.163, 6.965, 13.028], [10.15, 5.002, 13.411], [8.179, 10.437, 19.734], [5.813, 5.231, 18.589], [9.861, 2.48, 19.196], [9.324, 3.173, 15.061], [10.056, 7.442, 18.544], [7.942, 0.535, 16.416]]}, "structure_after_r2SCAN": {"cell_angstrom": [10.5, 10.5, 29.0], "elements": "O Si Si Si O O O Si O O O Si Si O Si O Si Si Si O Si O O Si O O O Si Si O O O O O Si O O Si O O Si O O O O Si O O Si O O O O Si O Si O O O Si Si O O Si O O O O O O O O Hf O O Hf O O O O Hf O O Hf Hf O Hf O O O Hf O Hf O O O O O Hf O Hf O O O Hf O O Hf O O Hf Hf O O Hf O O O O Hf Hf O O O O Hf O Hf O O Hf O O O Hf O O O Hf O Hf O O Hf O O Ce O Ce Al O O O O O Al Al O O Al Al O O O Al", "tags": "111000111110010001101110010110011100010110000011001010110000011100100001212122111212211222111112212121112212111121222211221111222212112222221121111111111111111111111", "positions_angstrom": [[8.558, 7.134, 12.623], [8.654, 5.614, 13.103], [6.771, 6.898, 9.246], [1.159, 3.825, 6.09], [6.919, 7.622, 6.106], [6.469, 1.469, 6.327], [9.839, 4.271, 10.028], [1.165, 1.404, 12.086], [1.43, 0.361, 13.304], [6.301, 1.207, 13.442], [4.708, 3.112, 12.339], [8.874, 3.632, 6.415], [10.361, 4.846, 8.591], [9.836, 0.97, 16.578], [3.841, 4.795, 5.894], [1.033, 4.197, 7.677], [7.846, 0.888, 7.004], [7.731, 1.059, 10.106], [4.642, 10.338, 10.082], [4.77, 3.497, 5.495], [8.21, 4.221, 10.432], [9.372, 0.727, 10.23], [8.064, 9.975, 12.212], [8.081, 8.376, 6.989], [1.217, 0.791, 8.327], [8.074, 4.576, 12.002], [1.856, 8.238, 7.507], [4.566, 8.632, 12.638], [0.236, 0.116, 9.51], [8.982, 2.022, 6.709], [10.392, 9.069, 8.959], [6.517, 5.326, 16.671], [4.329, 9.101, 11.11], [6.522, 7.555, 10.697], [2.26, 1.358, 7.224], [3.602, 4.779, 7.493], [3.718, 9.927, 8.717], [10.599, 3.546, 13.834], [2.317, 4.683, 5.301], [7.618, 2.688, 10.331], [3.758, 2.664, 11.169], [7.567, 8.204, 8.549], [1.594, 2.268, 6.075], [10.159, 4.002, 5.464], [4.715, 6.122, 5.572], [6.066, 3.047, 6.378], [6.139, 8.886, 13.121], [6.258, 0.229, 10.352], [0.318, 7.854, 7.983], [0.245, 6.421, 8.756], [1.15, 0.353, 10.84], [8.157, 9.908, 6.448], [1.639, 3.842, 14.356], [4.162, 3.597, 8.435], [10.489, 2.386, 12.686], [7.12, 10.35, 13.493], [7.372, 3.883, 5.854], [3.384, 2.216, 8.036], [7.768, 0.681, 8.59], [3.17, 9.232, 7.341], [5.41, 7.195, 6.582], [3.919, 3.815, 10.003], [7.441, 5.424, 9.6], [2.024, 9.45, 13.813], [5.585, 6.609, 8.097], [2.811, 0.039, 6.448], [3.655, 9.604, 13.557], [9.612, 7.793, 6.862], [8.996, 4.578, 7.738], [4.389, 8.449, 6.65], [5.712, 3.369, 7.95], [2.11, 1.855, 16.593], [4.621, 0.134, 23.094], [4.766, 1.806, 19.636], [6.094, 0.135, 21.709], [3.561, 10.606, 19.434], [3.329, 8.891, 23.466], [8.614, 7.133, 21.515], [7.415, 10.553, 17.807], [4.718, 8.907, 19.396], [3.228, 3.548, 15.916], [8.617, 3.634, 21.516], [1.959, 9.456, 15.412], [4.622, 3.634, 23.097], [7.206, 5.387, 22.0], [5.16, 6.884, 18.037], [0.82, 5.659, 18.334], [6.089, 7.135, 21.707], [0.522, 1.884, 23.517], [0.522, 8.885, 23.519], [3.244, 0.306, 16.121], [3.157, 5.78, 15.291], [8.788, 3.832, 19.422], [10.207, 10.169, 18.998], [7.646, 7.58, 17.708], [3.368, 0.135, 21.508], [5.769, 8.883, 23.522], [4.666, 5.063, 19.498], [9.874, 3.634, 23.097], [4.996, 4.047, 14.806], [1.955, 5.388, 21.995], [2.193, 1.791, 19.695], [5.422, 8.358, 15.902], [2.162, 5.362, 19.872], [1.959, 1.886, 21.994], [0.838, 7.137, 21.704], [2.183, 8.872, 19.962], [7.209, 1.884, 22.002], [7.632, 1.678, 19.769], [7.054, 3.694, 18.304], [6.168, 1.854, 18.157], [8.639, 7.207, 19.355], [6.094, 3.635, 21.71], [7.346, 5.632, 19.764], [1.958, 8.887, 21.992], [0.843, 0.136, 21.703], [0.52, 5.386, 23.52], [5.767, 5.386, 23.523], [9.946, 5.465, 19.808], [3.384, 3.533, 19.25], [9.871, 7.135, 23.096], [8.62, 0.128, 21.516], [2.165, 4.258, 17.592], [9.45, 4.745, 17.439], [3.958, 1.755, 14.919], [0.615, 1.266, 17.968], [3.366, 3.637, 21.513], [9.876, 0.132, 23.096], [8.58, 5.387, 23.47], [8.582, 1.887, 23.471], [3.645, 7.038, 19.389], [3.326, 5.39, 23.466], [4.75, 0.225, 17.509], [7.647, 8.97, 19.893], [7.207, 8.885, 22.0], [3.362, 7.144, 21.51], [0.841, 3.637, 21.704], [3.33, 1.887, 23.465], [4.618, 7.136, 23.095], [5.77, 1.884, 23.522], [6.076, 8.754, 17.784], [2.135, 10.18, 17.892], [8.58, 8.884, 23.473], [8.092, 4.072, 16.146], [2.211, 7.242, 18.015], [4.497, 3.139, 17.492], [5.504, 6.386, 15.212], [7.822, 5.404, 14.49], [2.224, 6.024, 13.532], [5.194, 2.499, 13.875], [2.234, 2.585, 11.726], [7.79, 10.115, 14.918], [1.527, 8.012, 13.235], [7.241, 2.176, 16.261], [3.964, 1.202, 10.553], [7.509, 8.305, 11.912], [1.094, 8.802, 18.558], [4.236, 7.078, 13.03], [10.268, 5.124, 13.267], [8.499, 10.542, 19.566], [6.096, 5.342, 18.452], [10.214, 2.635, 19.007], [9.505, 3.295, 14.947], [10.355, 7.552, 18.368], [8.194, 0.652, 16.244]]}, "run_times": ["melt and quench of 2 cells with the learned potential PET-MAD, 64 runs (165 atoms): 2,062 to 5,563 s each on 4 vCPUs (AMD EPYC, Intel Xeon).", "r²SCAN relaxation, 128 runs (165 atoms): 349 to 7,947 s each on 16 vCPUs (AMD EPYC, Intel Xeon).", "HSE06 single point, 4 runs (165 atoms): 695 to 924 s each on 16 vCPUs (AMD EPYC)."]}